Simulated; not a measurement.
{"material": "amorphous Hf₆₇Sr₂₄Zr₉ oxide", "family": "amorphous high-κ oxides", "design": {"base": "Hf", "second": "Zr", "second_percent": 9, "third": "Sr", "third_percent": 24, "fourth": null, "fourth_percent": 0, "nitrogen": 0}, "nominal_atomic_percent": {"Hf": 24.28, "O": 63.77, "Sr": 8.7, "Zr": 3.26}, "method": "The learned potential PET-MAD-S 1.6 cooled 6 melts of about 100 atoms (starting temperature 4400 to 4500 K) at 97 to 99 K/ps, with its pressure corrected to DFT's, to 45% of their starting temperature, and then to 300 K in a few ps. r²SCAN+rVV10 then relaxed each glass's atoms and volume at 0 K. Springs kept the hot anions from pairing. So fast a quench leaves more disorder than a real glass has, and the composition may really crystallise or unmix. VASP then calculated the cells in r²SCAN+rVV10 at one k-point, without spin. A cell counts as relaxed if no force is over 0.15 eV/Å. A learned potential proposes how the ions follow a strain or a field, and directions in which it slides are pinned. That can leave one cell's modulus a fifth too high. The moduli are Voigt's averages, an upper bound. Neighbours are counted within 1.32 times the cation's usual distance to its three nearest anions, and their means are over the cations. The mean bond length averages each kind of bond's median. The formation energy is from the elements' crystals and molecules, whose runs had their own cutoff and k-meshes, with no correction. The electrons' responses are plain r²SCAN's. The spectrum is of independent electrons on a finer mesh, with the empty bands raised by HSE06's shift. Tauc's line is fitted where α is 30,000 to 200,000 per cm, and no gap is given where it ends well below the cells' lowest transitions. The index is at 633 nm, from ε∞ in a finite field, with that spectrum's dispersion.", "check_against_measurements": {"summary": "Against measurements on dense films and bulk glasses of oxides and oxynitrides, this method's mean error, and its root-mean-square error in a change, were: density 1% low and 5% (45 cases); Young's modulus 18% low and 21% (29 cases); index 1% high and 3% (34 cases); dielectric constant κ 3% low and 37% (76 cases); Tauc gap 13% low and 23% (31 cases, and 1 with no value). Over amorphous materials of all sorts, they were 1% high and 2% for 50 bond lengths, and 1% high and 13% for 53 coordination numbers. No formation energy or thermal conductivity was compared.", "properties": {"density": {"bar": "met", "least_change_taken_as_resolved": "12%"}, "Young's modulus": {"bar": "missed, with an error in a change of 21% (23% among films), against a bar of 11% and 64% for predicting no change", "least_change_taken_as_resolved": "26%"}, "refractive index": {"bar": "missed, with an error in a change of 4.1% among films, against a bar of 3.5% and 19% for predicting no change", "least_change_taken_as_resolved": "7%"}, "dielectric constant κ": {"bar": "missed, with an error in a change of 37% (45% among films), against a bar of 15% and 90% for predicting no change", "least_change_taken_as_resolved": "57%"}, "Tauc gap": {"bar": "missed, with an error in a change of 23%, against a bar of 9% and 39% for predicting no change", "least_change_taken_as_resolved": "26%"}, "mean bond length": {"bar": "missed, with an error in a change of 2.7% among films, against a bar of 2% and 22% for predicting no change", "least_change_taken_as_resolved": "4%"}, "mean coordination number": {"bar": "missed, with an error in a change of 13% (15% among films), against a bar of 10% and 69% for predicting no change", "least_change_taken_as_resolved": "17%"}}}, "density_g_per_cm3": {"mean": 7.689, "standard_error": 0.075, "cells": 6}, "youngs_modulus_gpa": {"mean": 120.304, "standard_error": 2.348, "cells": 6}, "refractive_index": {"mean": 1.988, "standard_error": 0.015, "cells": 4}, "static_dielectric_constant": {"mean": 16.459, "standard_error": 0.673, "cells": 4}, "tauc_gap_ev": {"mean": 5.534, "standard_error": 0.066, "cells": 4}, "mean_coordination": {"mean": 6.294, "standard_error": 0.067, "cells": 6}, "mean_bond_length_angstrom": {"mean": 2.219, "standard_error": 0.006, "cells": 6}, "formation_energy_ev_per_atom": {"mean": -3.66, "standard_error": 0.006, "cells": 6}, "reuss_lower_bound_on_youngs_modulus_gpa": 113.794, "neighbours": {"Hf": {"O": {"number": 6.048, "median_distance_angstrom": 2.091}}, "O": {"Hf": {"number": 2.299, "median_distance_angstrom": 2.091}, "Sr": {"number": 0.956, "median_distance_angstrom": 2.563}, "Zr": {"number": 0.318, "median_distance_angstrom": 2.112}}, "Sr": {"O": {"number": 7.058, "median_distance_angstrom": 2.563}}, "Zr": {"O": {"number": 6.1, "median_distance_angstrom": 2.112}}}, "spectrum": {"note": "Near and below the gap it includes the defect states that so fast a quench leaves.", "photon_energy_ev": [4.5, 5.0, 5.5, 6.0, 6.5, 7.0, 7.5, 8.0, 8.5], "epsilon_2": [0.0, 0.0, 0.034, 0.322, 1.234, 2.647, 4.02, 4.806, 4.94]}, "notes_on_the_results": {"remarks": ["HSE06's highest filled and lowest empty levels at Γ, which may be a defect's, lie 5.35, 5.24, 5.44, 5.17 eV apart in the cells. It puts the six levels on each side of the gap 1.10 eV further apart, on average, than r²SCAN does.", "Tauc's line is fitted to the cells' mean r²SCAN spectrum of independent electrons, raised by that much, where α is 30,000 to 200,000 cm⁻¹. α first reaches 10,000 cm⁻¹ at 5.70 eV and 100,000 cm⁻¹ at 6.30 eV.", "The cells' own indices are 2.003, 2.005, 2.000, 1.943, and those cells' mean density is 7.655 g/cm³."]}, "run_times": ["melt and quench on the learned potential PET-MAD-S 1.6 (with VASP's single points, to correct its pressure), 6 runs (99 to 102 atoms): 5,994 to 8,100 s each on 4 vCPUs (AMD EPYC).", "r²SCAN+rVV10 relaxation in VASP, 6 runs (99 to 102 atoms): 289 to 585 s each on 16 vCPUs (AMD EPYC, Intel Xeon).", "r²SCAN response to a field in VASP, 4 runs (99 to 102 atoms): 1,212 to 2,499 s each on 16 vCPUs (AMD EPYC, Intel Xeon).", "r²SCAN+rVV10 force constants in VASP, 4 runs (99 to 102 atoms): 698 to 1,537 s each on 16 vCPUs (AMD EPYC, Intel Xeon).", "r²SCAN+rVV10 elastic constants in VASP, 6 runs (99 to 102 atoms): 827 to 1,482 s each on 16 vCPUs (AMD EPYC, Intel Xeon).", "HSE06 levels in VASP, 4 runs (99 to 102 atoms): 241 to 403 s each on 16 vCPUs (AMD EPYC, Intel Xeon).", "r²SCAN optical spectrum in VASP, 4 runs (99 to 102 atoms): 525 to 1,126 s each on 16 vCPUs (AMD EPYC, Intel Xeon)."]}